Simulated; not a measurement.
{"formula": "Ba12In3O4", "space_group": "Im-3", "property": "magnetic ground state among collinear orders", "method": {"name": "r²SCAN+rVV10", "program": "dft", "known_error": "On metals with no moment on V to Ni or in an f shell in our tests, it told rightly whether a magnet has a net moment or is an antiferromagnet in 4 of 7, gave moments to 7 of 18 that have no magnetic order, and made weak magnets' moments several times too large. Its competing phases and elements may have used one too. Put on one zero, their energies agreed within 0.13 meV per atom in nine of ten, but about one magnetic run in fifty ended in another state."}, "values": {"magnetic_order": "none", "kind_of_order_is_decided_in_this_method": true, "net_moment_μB_per_formula_unit": 0.0}, "structure": {"cell": {"a": 10.962}, "sites": [["Ba", "24g", 0, 0.2431, 0.2658], ["In", "6b", 0, 0.5, 0.5], ["O", "8c", 0.25, 0.25, 0.25]], "relaxed_in": "r²SCAN+rVV10", "starting_structure": "a calculated one from the Alexandria database"}, "ground_state": {"method": "r²SCAN+rVV10", "program": "dft", "energy_above_hull_meV_per_atom": 20}, "notes_on_the_results": {"notes": ["No lower state came from starting with parallel or opposed spins. The first, coarse run had moments, which died in the relaxation."]}}